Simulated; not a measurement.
{"formula": "RbSrInBr6", "space_group": "P-31c", "property": "electric field gradients and quadrupole couplings", "method": {"name": "r²SCAN+rVV10", "program": "dft", "known_error": "In our tests on 74 crystals, 83 quadrupole couplings of various elements lay typically 10% from the measured ones, and within 25% four times in five, though small ones can be far off."}, "notes": ["The gradients are for atoms at rest. Vzz is the tensor's principal value of largest size. A coupling is the size of eQVzz/h, for the isotope's tabulated quadrupole moment Q (Stone, IAEA, INDC(NDS)-0833, 2021).", "Spin–orbit coupling is left out, which can move the gradients at and beside In. In our tests it moved some heavy elements' by next to nothing, and Bi's in Bi₂Se₃ by over half.", "The remaining notes are on the crystal's structure and ground state.", "The gap of a halide in r²SCAN+rVV10 is typically 25 to 35% too narrow, by our tests."], "values": {"sites": {"Rb": {"Vzz_1e21_V_per_m2": -0.099, "asymmetry": 0.0, "isotope": "87Rb", "quadrupole_coupling_size_MHz": 0.321, "highest_NQR_line_MHz": 0.16}, "Sr": {"Vzz_1e21_V_per_m2": 2.35, "asymmetry": 0.0, "isotope": "87Sr", "quadrupole_coupling_size_MHz": 17.3, "highest_NQR_line_MHz": 2.89}, "In": {"Vzz_1e21_V_per_m2": -0.69, "asymmetry": 0.0, "isotope": "115In", "quadrupole_coupling_size_MHz": 13.0, "highest_NQR_line_MHz": 2.16}, "Br": {"Vzz_1e21_V_per_m2": 23.6, "asymmetry": 0.35, "Vzz_axis": "towards a neighbouring In", "isotope": "79Br", "quadrupole_coupling_size_MHz": 176, "highest_NQR_line_MHz": 89.8}}}, "structure": {"cell": {"a": 7.531, "c": 13.799}, "sites": [["Rb", "2b", 0, 0, 0], ["Sr", "2c", "1/3", "2/3", 0.25], ["In", "2d", "2/3", "1/3", 0.25], ["Br", "12i", 0.0348, 0.3888, 0.6345]], "relaxed_in": "r²SCAN+rVV10", "starting_structure": "a calculated one from the Alexandria database"}, "ground_state": {"method": "r²SCAN+rVV10", "program": "dft", "energy_above_hull_meV_per_atom": 51, "magnetic_order": "none"}, "notes_on_the_results": {"notes": ["By Löwdin's projections, Br's p orbital along the axis of Vzz holds 1.67 electrons, and the two across it 1.89 each on average. These counts move charge from anions to cations, so they compare only between sites with like neighbours, and to about 0.03 electron. In our tests such counts followed large changes of a gradient, but not always those of about 10%."]}, "run_times": {"this_property": ["r²SCAN+rVV10 single point with electric field gradients (18 atoms, 75 k-points): 7 s on 16 vCPUs (AMD EPYC).", "r²SCAN+rVV10 single point (18 atoms, 75 k-points): 15 s on 16 vCPUs (Intel Xeon).", "Together these used 5.9 vCPU-minutes."]}}